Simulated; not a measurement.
{"formula": "CaCuN", "space_group": "P4_2/mmc", "property": "Seebeck coefficient against doping and temperature", "of": {"carriers": "electrons"}, "method": {"name": "Boltzmann equation at a constant relaxation time, on r²SCAN's bands with spin–orbit coupling", "program": "The DFT code and BoltzTraP2 26.3.1", "known_error": "In our tests on 18 doped crystals with gaps under 1 eV in r²SCAN, it missed 76 measured coefficients by 24 μV/K in the median, and nine in ten by under 100."}, "notes": ["BoltzTraP2 interpolated the bands from 432 k-points that symmetry leaves distinct, and misses further points near the edges by about 1 meV.", "The undoped values hang on the gap, and the coefficient above all on the assumption that electrons and holes have the same relaxation time. At 300 K they hold only for a perfect crystal, since a real one's defects can outnumber so few carriers. At 300 K the coefficient can be tens of μV/K off, since the sums count no state over 18 kT from the Fermi level.", "Each mass is that of one parabolic band with as many electrons and the same conductivity or Seebeck coefficient. Those are of the electrons alone, and count the undoped crystal's own among them.", "The values without an axis are for grains of all orientations side by side.", "While one sign of carrier conducts, the coefficient depends on how the relaxation time changes with energy, and not on its length. The second set of values has scattering in proportion to the density of states, which in doped crystals missed measurements by more, nearly always falling short, and sometimes had the wrong sign.", "The highest power factor is sought among the dopings of 10¹⁷ to 10²¹ per cm³ that give the coefficient the carriers' own sign, and leave the Fermi level within 0.5 eV of the gap.", "Doping only moves the Fermi level in the static crystal's bands, which is crude at 10²¹ per cm³. Phonon drag and polarons are left out, and whether the crystal can be so doped or so heated isn't calculated."], "caution": "Some of these results are doubtful; see the notes after them.", "values": {"net_doping_per_cm3": [1e+18, 1e+19, 1e+20, 1e+21], "seebeck_coefficient_microvolt_per_K": {"300 K": [-434, -281, -150, -27], "600 K": [-331, -381, -214, -56], "900 K": [-190, -227, -242, -83]}, "seebeck_coefficient_with_scattering_by_density_of_states_microvolt_per_K": {"300 K": [-246, -78, -56, -18], "600 K": [-332, -232, -116, -36], "900 K": [-260, -248, -170, -54]}, "seebeck_coefficient_by_axis_microvolt_per_K": {"a": {"300 K": [-464, -301, -152, -26], "600 K": [-326, -386, -215, -54], "900 K": [-184, -222, -242, -81]}, "c": {"300 K": [-305, -146, -108, -39], "600 K": [-406, -324, -193, -78], "900 K": [-319, -318, -252, -113]}}, "conductivity_over_relaxation_time_1e18_per_ohm_m_s": {"300 K": [0.094, 0.85, 7.4, 59], "600 K": [0.24, 0.77, 7.0, 58], "900 K": [1.9, 2.1, 6.9, 57]}, "conductivity_over_relaxation_time_by_axis_1e18_per_ohm_m_s": {"a": {"300 K": [0.12, 1.1, 10, 84], "600 K": [0.34, 1.1, 9.9, 82], "900 K": [2.7, 3.1, 9.8, 79]}, "c": {"300 K": [0.052, 0.33, 1.1, 10], "600 K": [0.047, 0.16, 1.1, 10], "900 K": [0.27, 0.33, 1.1, 11]}}, "undoped_seebeck_coefficient_microvolt_per_K": {"300 K": -540, "600 K": -274, "900 K": -185}, "undoped_seebeck_coefficient_with_scattering_by_density_of_states_microvolt_per_K": {"300 K": -693, "600 K": -348, "900 K": -261}, "undoped_seebeck_coefficient_by_axis_microvolt_per_K": {"a": {"300 K": -501, "600 K": -265, "900 K": -178}, "c": {"300 K": -744, "600 K": -412, "900 K": -319}}, "undoped_conductivity_over_relaxation_time_1e18_per_ohm_m_s": {"300 K": 0.00059, "600 K": 0.21, "900 K": 1.9}, "undoped_conductivity_over_relaxation_time_by_axis_1e18_per_ohm_m_s": {"a": {"300 K": 0.00074, "600 K": 0.29, "900 K": 2.7}, "c": {"300 K": 0.00029, "600 K": 0.038, "900 K": 0.27}}, "undoped_carriers_of_each_sign_per_cm3": {"300 K": 5100000000000000.0, "600 K": 2.3e+18, "900 K": 2.2e+19}, "fermi_level_above_the_conduction_band_bottom_eV": {"300 K": [-0.04, 0.03, 0.11, 0.35], "600 K": [-0.13, -0.06, 0.07, 0.34], "900 K": [-0.1, -0.09, 0.03, 0.33]}, "conductivity_mass_in_electron_masses": {"300 K": [0.3, 0.33, 0.38, 0.48], "600 K": [0.38, 0.39, 0.4, 0.49], "900 K": [0.42, 0.42, 0.43, 0.5]}, "seebeck_mass_in_electron_masses": {"300 K": [0.63, 0.87, 1.3, 0.9], "600 K": [1.1, 1.1, 1.2, 0.94], "900 K": [1.1, 1.1, 1.1, 0.96]}, "highest_power_factor_over_relaxation_time_1e10_W_per_m_K2_s": {"300 K": 17, "600 K": 35, "900 K": 52}, "doping_at_that_power_factor_per_cm3": {"300 K": 1e+20, "600 K": 2e+20, "900 K": 3e+20}, "seebeck_coefficient_at_that_power_factor_microvolt_per_K": {"300 K": -140, "600 K": -161, "900 K": -161}, "gap_of_these_bands_eV": 0.47}, "structure": {"cell": {"a": 3.667, "c": 6.755}, "sites": [["Ca", "2e", 0, 0, 0.25], ["Cu", "2b", 0.5, 0.5, 0], ["N", "2c", 0, 0.5, 0]], "relaxed_in": "r²SCAN", "starting_structure": "a calculated one from the Alexandria database"}, "ground_state": {"method": "r²SCAN", "program": "dft", "energy_above_hull_meV_per_atom": 0, "magnetic_order": "none"}, "notes_on_the_results": {"notes": ["The undoped crystal's own electrons and holes change the coefficient by 10 μV/K or more up to 10¹⁹ per cm³ at 600 K and up to 10²⁰ at 900 K, and the second set's often at heavier doping and lower temperature too. Those values hang on the gap, and on giving electrons and holes the same relaxation time. r²SCAN usually makes a gap too narrow. HSE06 gives these bands a gap of 1.36 eV.", "The bands have a gap of 0.47 eV, against a gap of 0.48 eV without spin–orbit coupling.", "Within 0.3 eV of their bottom, the conduction bands have minima at M (one valley) and at M (one valley, shared by 2 bands, 0.08 eV higher). Valleys with a barrier of under 15 meV between them count as one.", "The remaining notes are on the crystal's structure and ground state.", "In r²SCAN, a gap as narrow as this crystal's is often half the real one, or less."]}, "run_times": {"this_property": ["r²SCAN+SOC single point with band energies, 3 runs (6 atoms, 192 k-points): from 8 s (bands at 50 k-points) to 15 s (bands at 251 k-points) on 16 vCPUs (AMD EPYC), summing to 35 s.", "r²SCAN+SOC single point with band energies (6 atoms, 192 k-points, bands at 7 k-points): 12 s on 4 vCPUs (AMD EPYC).", "BoltzTraP2, band interpolation and Boltzmann transport (6 atoms, 8 bands, 432 irreducible k-points): 17 s on 4 vCPUs (AMD EPYC).", "BoltzTraP2, band interpolation and search for valleys (6 atoms, 8 bands, 432 irreducible k-points): 19 s on 4 vCPUs (AMD EPYC).", "Together these used 13 vCPU-minutes."]}}